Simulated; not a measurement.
{"step": "SiHCl* → SiH* + Cl*", "face": "TiSi(210)", "about": "Part of a network of reactions for the thermal atomic layer deposition of TiSi on itself. The slab was cut from the crystal at rev-vdW-DF2's lattice (a = 6.520, b = 3.632, c = 4.994 Å), and is 8.2 Å thick, with its lowest 56% of atoms held and Si outermost. In rev-vdW-DF2 it had the lowest surface energy of 38 endings of 9 low-index faces that aren't polar, each in its smallest cell, at chemical potentials midway between those of the film's equilibria with its two neighbouring solids. In rev-vdW-DF2's tests of this slab with Cl, CO and an adatom, a finer k-mesh than the energies' moved an energy of adsorption by up to 0.005 eV (0.3%), a wider cell (where the site was the same) by 0.006 eV (0.4%), and more held layers by 0.03 eV (1.6%), where the percentages are of those energies' mean size.", "method": "Plane-wave PAW DFT in our DFT code. rev-vdW-DF2 made the structures and vibrations, from starts that learned potentials proposed, and r²SCAN+rVV10, optB88-vdW and RPBE are single points on those structures. optB88-vdW is close kin to rev-vdW-DF2, so their agreement shows little, and RPBE has no dispersion, so it binds large fragments too weakly. A star marks what is adsorbed. Each fragment is alone in its cell on a clean face, where a film that grows is crowded and rough. Energies are electronic, with no zero-point energy unless they say so. The slab is Ti32Si32, with its lowest 36 atoms held, in a cell of 0.97 nm² by 25 Å, with a dipole correction. Its k-mesh is 2×2 shifted for structures and 3×3 shifted for energies, which are extrapolated from a Gaussian smearing of 0.2 eV. Each energy had a search for lower electronic states. rev-vdW-DF2's also tested for a magnet, and the other methods have spin only where it found one. Wavenumbers are with the slab held still, so by the reduced mass the stretch of a bond to one of its atoms is too low, by up to about half where that atom is much the lighter. Reactants and products are each at their lowest found, and apart, from runs that aren't among those timed here. Atoms count as bonded within 1.22 times the sum of their covalent radii plus 0.1 Å, and hollows of different stacking aren't told apart.", "search": "The learned potential PET-MAD began 18 scans and 40 guesses with the bonds half made, and refined the lowest, which it also tried at 24 other places. Another learned potential climbed from 32 copies of the lowest tops. DFT tried 4 of the lowest paths, and a lower one may exist. Moves between sites and conformers are taken to be faster than the step. One calculator jumped between all these structures, which is the likely cause of any warning on its trajectory's energy.", "known_errors": ["Against 15 barriers of small molecules on Ru, Rh, Ir and NiAl, derived from measurements (three are those of functionals that match molecular beams, one of them RPBE), the mean absolute error was 0.41 eV (46% of the mean size) in rev-vdW-DF2, 0.50 (55%) in r²SCAN+rVV10, 0.35 (39%) in optB88-vdW and 0.16 (18%) in RPBE. On average rev-vdW-DF2 put the 7 from the gas 0.56 eV (77%) too low, the 5 splittings on the surface 0.29 eV (31%) too low and the 3 recombinations 0.28 eV (22%) too high. In rev-vdW-DF2, 29 differences between them of over 0.2 eV (0.87 on average) were 58% off, and 86% had the right sign. So rev-vdW-DF2 missed our pass mark (0.2 eV and 25%, with differences under 50% off and 85% right in sign). RPBE met it. Trends between faces are barely tested. No measured case had a halogen, a precursor or a large ligand, or was on Mo or a silicide.", "A random 162 steps were searched again on PET-MAD alone, about three times as hard and from another seed. In rev-vdW-DF2 its top was over 0.1 eV lower (about 14% of a typical barrier) in 24, and that much higher in 11. Only 10 of the lower ones were converged saddles that lead to the products, and those were at most 0.5 eV lower.", "As a test of the program alone, VASP made r²SCAN+rVV10 single points on the same structures for 1099 steps of smaller fragments without spin. Its barriers differed from our DFT code's by a mean 0.004 eV (0.6% of their mean size), and by at most 0.03."], "outcome": "The top is a saddle that was converged on DFT's forces, with a negative curvature along its mode. DFT relaxations from its two sides gave the structures before and after it. Those could stop at 0.05 eV/Å, so either may be a shelf and no true minimum.", "top_above_the_reactants_eV": {"rev-vdW-DF2": 0.05, "r²SCAN+rVV10": 0.15, "optB88-vdW": 0.08, "RPBE": 0.18, "range": "0.13 eV, 113% of their mean size (0.10 eV without RPBE)"}, "reaction_energy_eV": {"rev-vdW-DF2": 0.0, "r²SCAN+rVV10": 0.05, "optB88-vdW": -0.03, "RPBE": 0.02, "range": "0.08 eV, of values near zero (0.08 eV without RPBE)", "signs": "too near zero to tell"}, "rates": {"about": "By transition-state theory, at kT/h over the highest in free energy of the top and the two sides, with no tunnelling, diffusion or count of equivalent paths. Where two fragments meet, a constant is per site, and is to be multiplied by both coverages. The adsorbate's atoms vibrate harmonically on a rigid slab, with imaginary modes and those under 50 cm⁻¹ raised to that, which understates the entropy of what is loosely bound.", "°C": [200, 300, 400], "forward": {"rev-vdW-DF2_zero_point_change_to_the_top_eV": -0.02, "rev-vdW-DF2_prefactor_over_the_top_at_300_°C_per_s": "3.9e+12", "log10_rate_constant_per_s": {"rev-vdW-DF2": [12.2, 12.3, 12.3], "r²SCAN+rVV10": [11.2, 11.4, 11.6], "optB88-vdW": [12.0, 12.1, 12.2], "RPBE": [10.8, 11.2, 11.4], "range": [1.4, 1.1, 0.9], "range_without_RPBE": [1.0, 0.9, 0.7]}}, "backward": {"rev-vdW-DF2_zero_point_change_to_the_top_eV": 0.0, "rev-vdW-DF2_prefactor_over_the_top_at_300_°C_per_s": "1.8e+12", "log10_rate_constant_per_s": {"rev-vdW-DF2": [11.8, 11.9, 11.9], "r²SCAN+rVV10": [11.3, 11.4, 11.6], "optB88-vdW": [11.2, 11.4, 11.5], "RPBE": [10.6, 10.9, 11.1], "range": [1.2, 1.0, 0.8], "range_without_RPBE": [0.6, 0.5, 0.4]}}}, "in_rev-vdW-DF2": {"apart": {"SiHCl*": "Si to 1 Si and 2 Ti; Cl to 1 Ti", "Cl*": "Cl to 1 Ti", "SiH*": "Si to 1 Si and 2 Ti; H to 1 Ti"}, "along_the_path": {"before": {"eV_against_the_top_on_the_structures_mesh": -0.04, "parting_Si1–Cl3_Å": 2.37, "bonded": "Si to 1 Si and 2 Ti; H to 1 Ti; Cl to 1 Ti"}, "top": {"eV_against_the_top_on_the_structures_mesh": 0.0, "parting_Si1–Cl3_Å": 2.88, "bonded": "Si to 2 Si and 2 Ti; H to 1 Ti; Cl to 1 Ti"}, "after": {"eV_against_the_top_on_the_structures_mesh": -0.01, "parting_Si1–Cl3_Å": 3.39, "bonded": "Si to 2 Si and 2 Ti; H to 1 Ti; Cl to 1 Ti"}}, "at_the_top": {"bonds_to_the_slab_Å": {"Si1–Ti(s)": [2.56, 2.62], "Si1–Si(s)": [2.69, 2.73], "H2–Ti(s)": [1.97], "Cl3–Ti(s)": [2.33]}, "own_bonds_Å": {"Si1–H2": 1.57}, "bader_charge_e": -0.77, "bader_charges_e": {"Si1": 0.46, "H2": -0.63, "Cl3": -0.6}, "work_function_eV": {"clean": 4.59, "with_it": 4.96}, "d_band_centre_of_the_bonded_atoms_when_clean_eV": 1.03, "largest_move_of_a_slab_atom_Å": 0.29, "wavenumbers_cm-1": "40i 85 104 203 231 258 528 969 1679", "structure_Å": "Si1 0.00 0.00 1.34; H2 0.63 1.43 1.14; Cl3 -2.08 1.83 2.10; Si(s) -1.62 0.12 -0.80; Ti(s) 0.72 1.31 -0.82; Ti(s) 0.10 -1.88 -0.39; Si(s) 2.28 -0.64 -0.02; Ti(s) -2.18 2.52 -0.12"}}, "run_times": ["a search for a fragment's poses with the learned potential PET-MAD (67 atoms): 78 s on 16 vCPUs (AMD EPYC).", "a search for a step's saddles with the learned potential PET-MAD (67 atoms): 311 s on 16 vCPUs (Intel Xeon).", "rev-vdW-DF2 search for a saddle and its ends in our DFT code, with the learned potential PET-MAD choosing the steps, 2 runs (67 atoms): 155 to 531 s each on 16 vCPUs (AMD EPYC, Intel Xeon).", "rev-vdW-DF2 relaxation of a slab in our DFT code (64 atoms): 52 s on 16 vCPUs (Intel Xeon).", "rev-vdW-DF2 single point on a slab in our DFT code, with a search for lower electronic states, 3 runs (64 to 67 atoms): 60 to 345 s each on 16 vCPUs (AMD EPYC, Intel Xeon).", "r²SCAN+rVV10 single point on a slab in our DFT code, with a search for lower electronic states, 2 runs (64 to 67 atoms): 97 to 346 s each on 16 vCPUs (AMD EPYC, Intel Xeon).", "optB88-vdW single point on a slab in our DFT code, with a search for lower electronic states, 2 runs (64 to 67 atoms): 43 to 72 s each on 16 vCPUs (Intel Xeon).", "RPBE single point on a slab in our DFT code, with a search for lower electronic states, 2 runs (64 to 67 atoms): 19 to 32 s each on 16 vCPUs (AMD EPYC, Intel Xeon).", "searches for saddles and their ends with a learned potential, and not DFT (67 atoms): 10 s on one shared H100.", "rev-vdW-DF2 force constants of an adsorbate by finite differences in our DFT code (67 atoms): 283 s on 16 vCPUs (Intel Xeon)."]}